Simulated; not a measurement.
{"material": "amorphous Si₇₇Zr₁₂Ti₁₁ oxide", "family": "silicate glasses and oxynitrides", "design": {"base": "Si", "second": "Zr", "second_percent": 12, "third": "Ti", "third_percent": 11, "fourth": null, "fourth_percent": 0, "nitrogen": 0}, "nominal_atomic_percent": {"O": 66.67, "Si": 25.67, "Ti": 3.67, "Zr": 4.0}, "method": "The learned potential PET-MAD-S 1.6 cooled 6 melts of about 100 atoms (starting temperature 3600 to 4500 K) at 79 to 99 K/ps, with its pressure corrected to DFT's, to 45% of their starting temperature, and then to 300 K in a few ps. r²SCAN+rVV10 then relaxed each glass's atoms and volume at 0 K. Springs kept the hot anions from pairing. So fast a quench leaves more disorder than a real glass has, and the composition may really crystallise or unmix. VASP then calculated the cells in r²SCAN+rVV10 at one k-point, without spin. A cell counts as relaxed if no force is over 0.15 eV/Å. A learned potential proposes how the ions follow a strain or a field, and directions in which it slides are pinned. That can leave one cell's modulus a fifth too high. The moduli are Voigt's averages, an upper bound. Neighbours are counted within 1.32 times the cation's usual distance to its three nearest anions, and their means are over the cations. The mean bond length averages each kind of bond's median. The formation energy is from the elements' crystals and molecules, whose runs had their own cutoff and k-meshes, with no correction. The electrons' responses are plain r²SCAN's. The spectrum is of independent electrons on a finer mesh, with the empty bands raised by HSE06's shift. Tauc's line is fitted where α is 30,000 to 100,000 per cm, and no gap is given where it ends well below the cells' lowest transitions. The index is at 633 nm, from ε∞ in a finite field, with that spectrum's dispersion.", "check_against_measurements": {"summary": "Against measurements on dense films and bulk glasses of oxides and oxynitrides, this method's mean error, and its root-mean-square error in a change, were: density 1% low and 5% (45 cases); Young's modulus 18% low and 21% (29 cases); index 1% high and 3% (34 cases); dielectric constant κ 3% low and 37% (76 cases); Tauc gap 13% low and 23% (31 cases, and 1 with no value). Over amorphous materials of all sorts, they were 1% high and 2% for 50 bond lengths, and 1% high and 13% for 53 coordination numbers. No formation energy or thermal conductivity was compared.", "properties": {"density": {"bar": "met", "least_change_taken_as_resolved": "12%"}, "Young's modulus": {"bar": "missed, with an error in a change of 21% (23% among films), against a bar of 11% and 64% for predicting no change", "least_change_taken_as_resolved": "26%"}, "refractive index": {"bar": "missed, with an error in a change of 4.1% among films, against a bar of 3.5% and 19% for predicting no change", "least_change_taken_as_resolved": "7%"}, "dielectric constant κ": {"bar": "missed, with an error in a change of 37% (45% among films), against a bar of 15% and 90% for predicting no change", "least_change_taken_as_resolved": "45%"}, "Tauc gap": {"bar": "missed, with an error in a change of 23%, against a bar of 9% and 39% for predicting no change", "least_change_taken_as_resolved": "26%"}, "mean bond length": {"bar": "missed, with an error in a change of 2.7% among films, against a bar of 2% and 22% for predicting no change", "least_change_taken_as_resolved": "4%"}, "mean coordination number": {"bar": "missed, with an error in a change of 13% (15% among films), against a bar of 10% and 69% for predicting no change", "least_change_taken_as_resolved": "17%"}}}, "density_g_per_cm3": {"mean": 2.645, "standard_error": 0.067, "cells": 6}, "youngs_modulus_gpa": {"mean": 69.652, "standard_error": 7.867, "cells": 6}, "refractive_index": {"mean": 1.603, "standard_error": 0.02, "cells": 4}, "static_dielectric_constant": {"mean": 5.399, "standard_error": 0.259, "cells": 4}, "tauc_gap_ev": {"mean": 5.106, "standard_error": 0.283, "cells": 4}, "mean_coordination": {"mean": 4.219, "standard_error": 0.042, "cells": 6}, "mean_bond_length_angstrom": {"mean": 1.708, "standard_error": 0.008, "cells": 6}, "formation_energy_ev_per_atom": {"mean": -3.056, "standard_error": 0.006, "cells": 6}, "reuss_lower_bound_on_youngs_modulus_gpa": 64.0, "neighbours": {"O": {"Si": {"number": 1.542, "median_distance_angstrom": 1.62}, "Ti": {"number": 0.246, "median_distance_angstrom": 1.83}, "Zr": {"number": 0.321, "median_distance_angstrom": 2.036}}, "Si": {"O": {"number": 4.0, "median_distance_angstrom": 1.62}}, "Ti": {"O": {"number": 4.5, "median_distance_angstrom": 1.83}}, "Zr": {"O": {"number": 5.375, "median_distance_angstrom": 2.036}}}, "spectrum": {"note": "Near and below the gap it includes the defect states that so fast a quench leaves.", "photon_energy_ev": [4.1, 4.6, 5.1, 5.6, 6.1, 6.6, 7.1, 7.6, 8.1], "epsilon_2": [0.0, 0.002, 0.022, 0.182, 0.507, 0.904, 0.928, 1.266, 1.417]}, "notes_on_the_results": {"remarks": ["HSE06's highest filled and lowest empty levels at Γ, which may be a defect's, lie 4.44, 5.45, 4.54, 4.11 eV apart in the cells. It puts the six levels on each side of the gap 1.32 eV further apart, on average, than r²SCAN does.", "Tauc's line is fitted to the cells' mean r²SCAN spectrum of independent electrons, raised by that much, where α is 30,000 to 100,000 cm⁻¹. α first reaches 10,000 cm⁻¹ at 5.35 eV and 100,000 cm⁻¹ at 6.20 eV.", "The cells' own indices are 1.625, 1.614, 1.628, 1.543, and those cells' mean density is 2.639 g/cm³."]}, "run_times": ["melt and quench on the learned potential PET-MAD-S 1.6 (with VASP's single points, to correct its pressure), 6 runs (99 to 102 atoms): 5,128 to 7,530 s each on 4 vCPUs (AMD EPYC).", "r²SCAN+rVV10 relaxation in VASP, 6 runs (99 to 102 atoms): 432 to 2,558 s each on 16 vCPUs (AMD EPYC, Intel Xeon).", "r²SCAN response to a field in VASP, 4 runs (99 to 102 atoms): 1,857 to 4,649 s each on 16 vCPUs (AMD EPYC).", "r²SCAN+rVV10 force constants in VASP, 4 runs (99 to 102 atoms): 584 to 766 s each on 16 vCPUs (AMD EPYC, Intel Xeon).", "r²SCAN+rVV10 elastic constants in VASP, 6 runs (99 to 102 atoms): 681 to 1,827 s each on 16 vCPUs (AMD EPYC).", "HSE06 levels in VASP, 4 runs (99 to 102 atoms): 85 to 255 s each on 16 vCPUs (AMD EPYC, Intel Xeon).", "r²SCAN optical spectrum in VASP, 4 runs (99 to 102 atoms): 551 to 1,025 s each on 16 vCPUs (AMD EPYC, Intel Xeon).", "r²SCAN response to a field in VASP (again, by damped steps, as the Born charges had missed their sum rule), 2 runs (99 atoms): 3,027 to 3,249 s each on 16 vCPUs (AMD EPYC)."]}